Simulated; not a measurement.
{"formula": "KPdF6", "space_group": "R-3m", "property": "Bader charges", "method": {"name": "r²SCAN, with Bader's analysis of the density", "program": "our DFT code", "known_error": "In our tests on over 100 crystals, our DFT code's and VASP's mean charges of an element differed by 0.01 e in the median, and by about 0.3 e at most, in perchlorates, where our DFT code's match a calculation with all the electrons."}, "notes": ["A Bader charge is not an oxidation state: in a salt it's usually smaller, and in an alloy it also counts how the atoms share the space.", "Our own script averages the atoms' charges, and gives any maximum of the density on a bond between two like atoms of a non-metal or metalloid to those atoms.", "Electrons between the atoms, as in an electride, count as an atom's unless the density has a maximum there.", "The remaining notes are on the crystal's structure and ground state.", "Without a U, r²SCAN can turn an insulating oxide or halide with moments into a metal.", "r²SCAN can give a metal moments that are too large, or that the real one lacks, and can choose the wrong order."], "caution": "The crystal's structure or ground state is in some doubt; see the notes after the results.", "structure": {"cell": {"a": 7.453, "c": 7.222}, "sites": [["K", "3a", 0, 0, 0], ["Pd", "3b", 0, 0, 0.5], ["F", "18h", 0.1173, 0.8827, 0.6539]], "relaxed_in": "r²SCAN", "starting_structure": "a calculated one, made by putting other elements into a structure from the Materials Project or the Crystallography Open Database and relaxing it with the learned potential PET-OMat"}, "values": {"mean_charges_e": {"K": 0.93, "Pd": 2.07, "F": -0.5}, "mean_basin_volumes_Å3": {"K": 18.5, "Pd": 9.7, "F": 14.6}}, "ground_state": {"method": "r²SCAN", "program": "our DFT code", "energy_above_hull_meV_per_atom": 0, "magnetic_order": "ferromagnetic"}, "notes_on_the_results": {"notes": ["The remaining notes are on the crystal's structure and ground state.", "The Pd ions lie on a symmetry axis and, by a rough count from the net moment, may have their d level partly filled. Uniform strains that split it led to no clearly lower state, but no run started from a Jahn–Teller distortion that alternates from ion to ion. So r²SCAN could have missed a gap that needs such a distortion, or an order of the orbitals or charges."]}, "run_times": {"this_property": ["Our DFT code, r²SCAN single point with Bader charges (8 atoms, 1,024 k-points, spin-polarised): 14 s on 16 vCPUs (Intel Xeon)."]}}